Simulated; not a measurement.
{"formula": "CuMg2F6", "space_group": "P4_2/mnm", "property": "magnetic ground state among collinear orders", "method": {"name": "r²SCAN+U (U = 3 eV on Cu)", "program": "dft", "known_error": "It can choose the wrong order, or give one to a crystal that really has none, and on three antiferromagnets of divalent Cu in our tests, r²SCAN with a U made the strongest coupling 1.3 to 1.9 times the measured one. Its competing phases and elements may have used one too. Put on one zero, their energies agreed within 0.13 meV per atom in nine of ten, but about one magnetic run in fifty ended in another state."}, "notes": ["The moments are spins alone, and a site's is that within a sphere whose radius is about 0.4 of its atom's shortest bond.", "A label such as F1 counts that element's sites, in the structure's order.", "In our tests on five chlorides and bromides, the gap in r²SCAN with a U was up to 1.5 eV too narrow. We have tested no fluoride, whose gap may be several eV too narrow."], "caution": "Some of these results are doubtful; see the notes after them.", "values": {"magnetic_order": "antiferromagnetic", "kind_of_order_is_decided_in_this_method": true, "net_moment_μB_per_formula_unit": 0.0, "site_moments_μB": {"Cu": [0.84, -0.84], "F1": [0.04, -0.04]}, "list_of_orders": [{"order": "the ground state's order (spins opposed in half of the Cu–Cu pairs at 4.59 Å and half at 5.70 Å)", "energy_meV_per_magnetic_atom": -1.1}, {"order": "parallel spins", "energy_meV_per_magnetic_atom": 0}, {"order": "spins opposed in none of the Cu–Cu pairs at 4.59 Å and half at 5.70 Å", "energy_meV_per_magnetic_atom": 0.0}, {"order": "spins opposed in all of the Cu–Cu pairs at 4.59 Å and half at 5.70 Å", "energy_meV_per_magnetic_atom": 0.0}]}, "structure": {"cell": {"a": 4.586, "c": 9.368}, "sites": [["Cu", "2a", 0, 0, 0], ["Mg", "4e", 0, 0, 0.3319], ["F", "4f", 0.2987, 0.2987, 0], ["F", "8j", 0.2996, 0.2996, 0.3284]], "relaxed_in": "r²SCAN+U (U = 3 eV on Cu)", "starting_structure": "a calculated one from the Alexandria database"}, "ground_state": {"method": "r²SCAN+U", "program": "dft", "energy_above_hull_meV_per_atom": 16}, "notes_on_the_results": {"notes": ["By their coarse meshes of k-points, the list's energies can be several meV off.", "Spins are opposed in half of the Cu–Cu pairs at 4.59 Å and in half at 5.70 Å. The spins form (100) layers 2.3 Å apart, two up and two down.", "This is the lowest state found from six collinear starts. The list's distances and energies, per Cu, are from rougher runs with fewer k-points, on the structure relaxed from parallel spins. With the full k-points, and relaxed only where that promised a gain, this state lies 1.1 meV per Cu below parallel spins. Relaxing this order promised next to no gain, so its structure is the one to which the parallel start relaxed. The list leaves out further states, from 0.0 up.", "The electrons with a U may settle in several states, and this is the lowest that a search found in this cell."]}}